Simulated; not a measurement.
{"layers_of": "dmap", "formula": "C5H12NO", "series": "Only the coverage changes.", "abbreviations": {"dmap": "1-dimethylamino-2-propoxide, C5H12NO"}, "face": "η₂-CuAl(001)", "about": "Part of a network of reactions for the thermal atomic layer deposition of CuAl on itself. The slab was cut from the crystal at rev-vdW-DF2's lattice (a = 12.064, b = 4.085, c = 6.914 Å), and is 11.3 Å thick, with its lowest 70% of atoms held and Al and Cu outermost. That cell is monoclinic, with β = 124.9°. In rev-vdW-DF2 it had the lowest surface energy of 43 endings of 6 low-index faces that aren't polar, each in its smallest cell, at chemical potentials midway between those of the film's equilibria with its two neighbouring solids. In rev-vdW-DF2's tests of this slab with Cl, CO and an adatom, a finer k-mesh than the energies' moved an energy of adsorption by up to 0.02 eV (1.6%), a wider cell (where the site was the same) by 0.01 eV (1.1%), and more held layers by 0.05 eV (3.6%), where the percentages are of those energies' mean size. The film is taken to be this form of the crystal, though it may grow in another, or be amorphous.", "method": "Plane-wave PAW DFT in our DFT code. rev-vdW-DF2 made the structures and vibrations, from starts that learned potentials proposed, and r²SCAN+rVV10, optB88-vdW and RPBE are single points on those structures. optB88-vdW is close kin to rev-vdW-DF2, so their agreement shows little. RPBE has no dispersion, so it binds large fragments too weakly, to the slab and to each other. A star marks what is adsorbed. Energies are electronic, with no zero-point energy unless they say so. PET-MAD ran with D3 dispersion. The slab is Al60Cu55, with its lowest 80 atoms held, in a cell of 1.23 nm² by 32.5 Å, with a dipole correction. Its k-mesh is 2×2 shifted for structures and 3×3 shifted for energies, which are extrapolated from a Gaussian smearing of 0.2 eV. Each energy had a search for lower electronic states. rev-vdW-DF2's also tested for a magnet, and the other methods have spin only where it found one. Each layer is the lowest that was found with every copy whole and touching the slab, and with no atom of the slab over about 1.8 Å from its site. It has to repeat with the cell, so an order that doesn't fit is missed. Copies may not come within bonding distance, of about 1.25 single bonds, except by metal, Si or B atoms, or as bare P. Nothing here tests a layer against breaking up, or against a compound of the film. The cell holds only a few copies, and some counts can't pack evenly in it. So where the binding jumps, and by how much, depends on the cell as well as on the ligand. ", "known_errors": ["Against 9 binding energies of H, O and small molecules on Ru, Rh and Ir, derived from measurements, the mean absolute error was 0.33 eV (29% of the mean size) in rev-vdW-DF2, 0.49 (43%) in r²SCAN+rVV10, 0.33 (29%) in optB88-vdW and 0.29 (25%) in RPBE. In rev-vdW-DF2, all of them were too strong. RPBE's error is mostly that of NH₃ and two alkanes, which it binds too weakly or not at all. In rev-vdW-DF2, 7 differences between them of over 0.2 eV (0.61 on average) were 25% off, and 100% had the right sign. So rev-vdW-DF2 missed our pass mark (0.2 eV and 25%, with differences under 50% off and 85% right in sign). Trends between faces are barely tested. No measured case had a halogen, a precursor or a large ligand, or was on Mo or a compound.", "Against the 7 densest layers seen in vacuum on Ru and Rh, the mean absolute error was 0.10 of a layer (17% of the mean size) in rev-vdW-DF2, 0.14 (23%) in r²SCAN+rVV10, 0.10 (17%) in optB88-vdW and 0.08 (14%) in RPBE. Ours end where one more molecule binds by under 30 kT, partly at assumed temperatures, and Cl's and Br's were 56% and 31% too dense in rev-vdW-DF2, though slow sticking may limit the measured ones. Against 2 measured falls of binding with coverage on Ru, the mean absolute error was 0.18 eV (41% of the mean size) in rev-vdW-DF2, 0.15 (34%) in r²SCAN+rVV10, 0.18 (40%) in optB88-vdW and 0.07 (16%) in RPBE. So rev-vdW-DF2 met our pass mark (20% in the layers, and 0.2 eV and 50% in the falls). No measured case was of a large ligand, or on Mo or a compound.", "For 42 random fragments and faces, a search twice as long from another seed differed by 0.010 eV a copy on average over 216 counts (4% of their mean change with coverage), and 0.24 at worst, where no atom of the slab had moved by over 0.8 Å. Where one had, it was 0.037 eV a copy on average over 69 counts (11% of their mean change with coverage), and 0.23 at worst.", "In 54 random cases with no spin in the narrower cells, VASP's r²SCAN+rVV10 gave the changes in a copy's mean energy with coverage within 0.011 eV of this program's on average (2.4% of their mean size), and 0.05 eV at worst."], "search": "At each count the learned potential PET-MAD began 64 to 112 relaxations, of ordered and random arrangements and of changes to the lowest. Another learned potential also ranked the lowest, with short anneals. DFT relaxed up to 5 of each count, and a lower one may exist.", "reaction": "5 CH4(g) + H2O(g) + NH3(g) → dmap* + 6.5 H2(g)", "how_to_read": "A further copy's energy is the mean for those added since the row before. Structures have z from the clean slab's highest atom, and leave out H. Distances between copies leave out H.", "clean_face_in_rev-vdW-DF2": {"sides_Å": [[11.86, 0.0], [-5.73, 10.39]], "repeats_of_its_smallest_cell": 5, "work_function_eV": 4.09, "highest_atoms_Å": "Cu -0.30 7.53 -1.24; Cu -3.82 9.61 -1.24; Cu 3.22 5.45 -1.24; Cu 6.74 3.37 -1.24; Cu 10.25 1.30 -1.24; Cu 7.70 0.99 -1.13; Cu 4.18 3.06 -1.13; Cu 5.49 9.30 -1.13; Cu -2.85 7.22 -1.13; Cu 0.66 5.14 -1.13; Al -1.62 9.31 -0.19; Al 0.59 1.00 -0.19; Al 1.90 7.24 -0.19; Al 5.42 5.16 -0.19; Al 8.94 3.08 -0.19; Cu 0.84 9.46 -0.05; Cu 3.05 1.15 -0.05; Cu 4.36 7.38 -0.05; Cu 7.88 5.30 -0.05; Cu -0.47 3.23 -0.05; Al 5.52 1.32 0.00; Al 2.00 3.39 0.00; Al 3.31 9.63 0.00; Al 6.83 7.55 0.00; Al -1.51 5.47 0.00"}, "layers": [{"copies": 1, "per_nm²": 0.8, "each_further_copy_eV": {"rev-vdW-DF2": 2.23, "r²SCAN+rVV10": 2.66, "optB88-vdW": 2.0, "RPBE": 4.6, "range": "2.60 eV, 91% of their mean size (0.66 eV without RPBE)", "signs": "agree"}, "in_rev-vdW-DF2": {"copies_by_their_bonds": {"N to 1 Al; O to 1 Al": 1}, "bonds_to_the_slab_Å": {"N–Al": "2.16", "O–Al": "1.77"}, "mean_bader_charge_e": -0.98, "work_function_eV": 3.37, "largest_move_of_a_slab_atom_Å": 0.33, "structure_Å": "C 5.82 3.91 3.50; C 5.00 3.23 2.41; O 5.68 2.11 1.94; C 3.56 2.86 2.87; N 2.44 3.72 2.37; C 1.20 3.23 3.03; C 2.63 5.14 2.75"}}, {"copies": 2, "per_nm²": 1.6, "each_further_copy_eV": {"rev-vdW-DF2": 2.2, "r²SCAN+rVV10": 2.64, "optB88-vdW": 1.92, "RPBE": 4.74, "range": "2.82 eV, 98% of their mean size (0.72 eV without RPBE)", "signs": "agree"}, "mean_of_all_copies_eV": {"rev-vdW-DF2": 2.22, "r²SCAN+rVV10": 2.65, "optB88-vdW": 1.96, "RPBE": 4.67}, "in_rev-vdW-DF2": {"copies_by_their_bonds": {"N to 1 Al; O to 1 Al": 2}, "bonds_to_the_slab_Å": {"N–Al": "2.16 to 2.18", "O–Al": "1.77 to 1.78"}, "to_the_nearest_other_copy_Å": "3.82", "mean_bader_charge_e": -0.98, "work_function_eV": 2.95, "largest_move_of_a_slab_atom_Å": 0.34, "structure_Å": "C 5.85 3.89 3.51; C 5.03 3.22 2.41; O 5.71 2.08 1.96; C 3.59 2.86 2.86; N 2.48 3.75 2.36; C 1.23 3.30 3.03; C 2.71 5.16 2.73; C 7.02 9.94 3.67; C 6.23 9.39 2.48; O 6.90 8.27 1.98; C 4.77 9.04 2.87; N 3.68 9.95 2.37; C 2.41 9.51 3.00; C 3.91 11.36 2.77"}}, {"copies": 3, "per_nm²": 2.4, "each_further_copy_eV": {"rev-vdW-DF2": 2.49, "r²SCAN+rVV10": 2.91, "optB88-vdW": 2.1, "RPBE": 5.57, "range": "3.47 eV, 106% of their mean size (0.81 eV without RPBE)", "signs": "agree"}, "mean_of_all_copies_eV": {"rev-vdW-DF2": 2.31, "r²SCAN+rVV10": 2.74, "optB88-vdW": 2.01, "RPBE": 4.97}, "in_rev-vdW-DF2": {"copies_by_their_bonds": {"N to 1 Al; O to 1 Al": 3}, "bonds_to_the_slab_Å": {"N–Al": "2.18 to 2.27", "O–Al": "1.75 to 1.78"}, "to_the_nearest_other_copy_Å": "2.99 to 3.23", "mean_bader_charge_e": -0.96, "work_function_eV": 2.57, "largest_move_of_a_slab_atom_Å": 0.46, "structure_Å": "C 6.02 7.23 3.61; C 6.86 8.40 3.09; O 7.46 8.12 1.86; C 5.95 9.63 3.05; N 6.53 10.89 2.47; C 5.66 12.00 2.94; C 7.88 11.11 3.01; C 7.98 -0.60 4.00; C 7.81 0.03 2.62; O 9.00 -0.11 1.89; C 7.43 1.53 2.70; N 6.03 1.85 2.31; C 5.08 1.10 3.16; C 5.80 3.29 2.56; C 2.41 5.33 3.44; C 1.23 6.22 3.05; O 1.52 6.98 1.92; C 0.00 5.32 2.89; N -1.25 5.95 2.35; C -1.38 7.38 2.72; C -2.41 5.23 2.93"}}, {"copies": 4, "per_nm²": 3.2, "each_further_copy_eV": {"rev-vdW-DF2": 3.99, "r²SCAN+rVV10": 4.55, "optB88-vdW": 3.61, "RPBE": 6.14, "range": "2.53 eV, 55% of their mean size (0.94 eV without RPBE)", "signs": "agree"}, "mean_of_all_copies_eV": {"rev-vdW-DF2": 2.73, "r²SCAN+rVV10": 3.19, "optB88-vdW": 2.41, "RPBE": 5.26}, "in_rev-vdW-DF2": {"copies_by_their_bonds": {"O to 1 Al": 2, "N to 1 Al; O to 1 Al": 2}, "bonds_to_the_slab_Å": {"N–Al": "2.15 to 2.16", "O–Al": "1.75 to 1.79"}, "to_the_nearest_other_copy_Å": "3.10 to 3.33", "mean_bader_charge_e": -0.9, "work_function_eV": 3.25, "largest_move_of_a_slab_atom_Å": 0.51, "structure_Å": "C 2.77 8.22 3.43; C 2.42 6.78 3.04; O 1.48 6.75 1.98; C 1.84 6.03 4.25; N 2.76 6.02 5.39; C 2.09 5.90 6.67; C 3.81 5.03 5.26; C 10.04 1.31 3.38; C 9.61 2.73 3.04; O 8.72 2.72 1.94; C 8.88 3.40 4.21; N 9.57 3.34 5.49; C 8.69 3.72 6.57; C 10.78 4.14 5.51; C 1.67 2.04 3.60; C 2.74 2.14 2.52; O 2.73 3.43 1.95; C 4.07 1.66 3.10; N 5.34 1.90 2.34; C 6.35 0.99 2.95; C 5.73 3.31 2.57; C -1.19 7.82 3.68; C -2.44 8.44 3.08; O -2.18 9.12 1.89; C -3.50 7.36 2.92; N -4.81 7.79 2.32; C -5.19 9.16 2.71; C -5.83 6.87 2.86"}}, {"copies": 5, "per_nm²": 4.1, "each_further_copy_eV": {"rev-vdW-DF2": 5.05, "r²SCAN+rVV10": 5.64, "optB88-vdW": 4.67, "RPBE": 8.24, "range": "3.57 eV, 61% of their mean size (0.97 eV without RPBE)", "signs": "agree"}, "mean_of_all_copies_eV": {"rev-vdW-DF2": 3.19, "r²SCAN+rVV10": 3.68, "optB88-vdW": 2.86, "RPBE": 5.86}, "in_rev-vdW-DF2": {"copies_by_their_bonds": {"O to 1 Al": 3, "N to 1 Al; O to 2 Al": 1, "N to 1 Cu; O to 1 Al": 1}, "bonds_to_the_slab_Å": {"N–Al": "2.14", "N–Cu": "2.25", "O–Al": "1.77 to 1.99"}, "to_the_nearest_other_copy_Å": "3.05 to 3.22", "mean_bader_charge_e": -0.88, "work_function_eV": 3.04, "largest_move_of_a_slab_atom_Å": 0.69, "structure_Å": "C -0.65 3.85 3.28; C -0.70 5.36 3.36; O -1.23 5.90 2.15; C -1.49 5.89 4.58; N -0.68 6.17 5.77; C -0.16 4.98 6.43; C -1.46 6.94 6.73; C 6.43 3.60 2.57; C 7.74 3.10 3.14; O 8.48 2.38 2.16; C 7.30 2.35 4.44; N 8.24 1.57 5.23; C 7.53 0.78 6.22; C 9.21 2.42 5.90; C 2.88 2.63 3.63; C 2.60 4.10 3.38; O 2.78 4.45 2.02; C 3.44 5.03 4.27; N 3.16 4.89 5.71; C 4.17 4.10 6.40; C 2.98 6.19 6.35; C 5.46 11.10 3.64; C 5.40 9.90 2.73; O 5.14 10.32 1.37; C 6.69 9.12 2.83; N 6.69 7.75 2.25; C 7.87 7.03 2.80; C 5.49 7.02 2.71; C -2.10 9.94 4.24; C -1.30 9.81 2.94; O -2.17 9.44 1.89; C -0.23 8.75 3.13; N 1.01 8.89 2.34; C 1.84 9.96 2.90; C 1.73 7.62 2.53"}}], "denser_layers": "The search stopped once further copies bound over 3.5 eV more weakly than a lone one on PET-MAD. The last rows may lie past any real saturation.", "whether_the_methods_agree_on_further_copies": {"margin_eV": 0.05, "on_each_member's_sign": {"agree": 5, "disagree": 0}, "on_each_pair's_order": {"agree": 9, "disagree": 1}}, "run_times": ["a search for a fragment's layers with the learned potential PET-MAD (210 atoms): 3,018 s on 16 vCPUs (Intel Xeon).", "anneals by molecular dynamics, and relaxations with a learned potential, and not DFT, 5 runs (134 to 210 atoms): 92 to 148 s each on one shared H100.", "relaxations with a learned potential, and not DFT, 5 runs (134 to 210 atoms): 2 to 3 s each on one shared H100.", "rev-vdW-DF2 relaxation of a slab in our DFT code, 23 runs (115 to 210 atoms): 109 to 881 s each on 16 vCPUs (AMD EPYC, Intel Xeon).", "rev-vdW-DF2 single point on a slab in our DFT code, with a search for lower electronic states, 6 runs (115 to 191 atoms): 58 to 1,493 s each on 16 vCPUs (AMD EPYC, Intel Xeon).", "r²SCAN+rVV10 single point on a slab in our DFT code, with a search for lower electronic states, 5 runs (115 to 191 atoms): 227 to 672 s each on 16 vCPUs (AMD EPYC, Intel Xeon).", "optB88-vdW single point on a slab in our DFT code, with a search for lower electronic states, 5 runs (115 to 191 atoms): 67 to 172 s each on 16 vCPUs (AMD EPYC, Intel Xeon).", "RPBE single point on a slab in our DFT code, with a search for lower electronic states, 5 runs (115 to 191 atoms): 68 to 252 s each on 16 vCPUs (AMD EPYC, Intel Xeon).", "rev-vdW-DF2 single point on a slab in our DFT code, with a search for lower electronic states (210 atoms): 391 s on 32 vCPUs (AMD EPYC).", "r²SCAN+rVV10 single point on a slab in our DFT code, with a search for lower electronic states (210 atoms): 161 s on 32 vCPUs (AMD EPYC).", "optB88-vdW single point on a slab in our DFT code, with a search for lower electronic states (210 atoms): 76 s on 32 vCPUs (Intel Xeon).", "RPBE single point on a slab in our DFT code, with a search for lower electronic states (210 atoms): 153 s on 32 vCPUs (Intel Xeon)."]}